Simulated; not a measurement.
{"title": "Co-reactant's ligand exchange, on hydroxylated monoclinic ZrO₂(-111), with 4.5 bridging OH per nm²: first AlMe₂(OiPr) monomer binds at O–H and loses Me as CH₄; and in this step H₂O replaces the grafted group's Me with OH, releasing CH₄", "sort": "co-reactant's ligand exchange", "process": "Steps of this sort occur in a co-reactant's half-cycle of atomic layer deposition. These molecules and this surface are one of many combinations that were calculated for comparison, and need not be a working process.", "equation": "O–AlMe(OiPr)* + H₂O → O–Al(OH)(OiPr)* + CH₄", "notation": "A star marks what is bound to the surface. The atoms before a grafted atom count the surface's hydrogens that its ligands have taken, and it may be bonded to more. Me is methyl and OiPr is isopropoxo.", "surface": "hydroxylated monoclinic ZrO₂(-111), with 4.5 bridging OH per nm², carrying the product of O–H* + AlMe₂(OiPr) → O–AlMe(OiPr)* + CH₄. Its Al atom is bonded to two O of the face's own", "molecules": ["AlMe₂(OiPr), isopropoxodimethylaluminium (DMAI)", "H₂O, water", "CH₄, methane"], "series": [{"series": "on several surfaces: first AlMe₂(OiPr) monomer binds at X–H and loses Me as CH₄; and in this step H₂O replaces the grafted group's Me with OH, releasing CH₄", "what_changes": "the surface", "here": "hydroxylated monoclinic ZrO₂(-111), with 4.5 bridging OH per nm²"}, {"series": "on hydroxylated monoclinic ZrO₂(-111), with 4.5 bridging OH per nm²: first a precursor of Al binds at O–H and loses Me as CH₄; and in this step H₂O replaces the grafted group's Me with OH, releasing CH₄", "what_changes": "the rest of the precursor", "here": "AlMe₂(OiPr) monomer"}], "method": {"slab": "The slab was cut from the bulk crystal, with 3 trilayers, of which the lowest is held. Water was split on it, at places that were sought with the learned potential PET-MAD and ranked in r²SCAN+rVV10. Its back has the same ending, which is held too. The cell has r²SCAN+rVV10's own lattice constants. Every OH bridges two Zr, whereas half of those on the like face of HfO₂ are terminal, so the two differ in their sites as well as their cation. For this record DFT relaxed all but the 45 held atoms of the slab's 141 (AlZr₃₆C₄H₂₁O₇₉), in a periodic cell of 11.97 by 12.18 Å at 114° (1.33 nm²) that is 27.5 Å high. Any DFT that went into making the slab beforehand, as for its lattice constants, was done in our DFT code, another plane-wave PAW code.", "dft": "Plane-wave PAW DFT in VASP 6.6.1, with a cutoff of 500 eV, the Γ point alone, Gaussian smearing of 0.01 eV and a dipole correction. Each gas is one molecule in a box, at the same cutoff. The PAW datasets are VASP's Al, C_GW_new, H_GW, O_GW_new and Zr_sv_GW, whose projectors are applied in real space on slabs. Structures were converged on r²SCAN+rVV10's own forces, to 0.03 eV/Å unless a doubt says otherwise, by our optimiser, in which a learned potential only chooses the next point. Each energy is then a single point from a fresh start, with its total moment held at a whole number. Where a closed shell on a slab had orbitals that polarise easily, or a narrow gap, a start with opposed moments was tried too, and a triplet if that won, if the gap was narrow or, in r²SCAN+rVV10, if one atom had filled and empty levels close together. A molecule with a small gap was tried at other total moments. Other methods began from r²SCAN+rVV10's moments, and on a slab kept an open shell's total. The lowest state is given, and that search can miss a lower one. The values in HSE06-D3(BJ), rev-vdW-DF2 and RPBE are such single points on r²SCAN+rVV10's structures, and not those methods' own minima or saddles. RPBE has no dispersion term, so can put a state that dispersion binds, as it does a large adsorbed molecule, far too high. Short launches in RPBE start each run, seed its spins, and print the charges of r²SCAN+rVV10's orbitals, which they then hold still. Their energies and forces, of which VASP can warn, aren't used.", "search": "Paths were searched with the potential PET-MAD (PET-MAD-S 1.6, learned from r²SCAN without spin), with D3(BJ) added. From 2 choices of reacting atoms it relaxed 265 poses with the bonds half made, tried to climb from 33 of them to saddles, and drove the bonds from 20 other starts, and found 44 paths, repeats included. The choices were of these sorts: at the grafted Al, with the molecule's hydrogen going straight to the Me; at the grafted Al, with the molecule's proton passed on by an OH bonded to two Zr. A second learned potential made 161 further searches for saddles and relaxed 200 poses of the adsorbed gas. 6 of the lowest paths were then tried in DFT. The record gives one that runs downhill from the gas if there is one, and otherwise the lowest, preferring those without side reactions. Each saddle has a negative curvature in DFT, and was followed down on both sides. A lower path, or another reaction altogether, may exist. Any barrier between the gas and the path's start wasn't searched for in DFT.", "zero_point_terms": "They are harmonic, from the vibrations of 11 atoms at and around the reacting bonds, with all the others held. Each is for r²SCAN+rVV10's own states, and needn't suit a method whose value is between others. DFT's are from central differences of 0.03 Å, which soften the turning of an X–H, so that a free H₂'s or HF's reads up to about 200i cm⁻¹. "}, "known_errors": ["This sort of step missed our check against measurements. Against 4 measured apparent activation energies, of silanes with silica's OH and of water with Al–CH₃, with zero-point terms added, r²SCAN+rVV10 was off by 0.27 eV on average (31% of their mean size), and too low in 2. On the same structures the error was 0.26 eV (30%) in HSE06-D3(BJ), 0.28 eV (33%) in rev-vdW-DF2, 0.48 eV (56%) in RPBE. Of 5 differences over 0.3 eV between those cases, r²SCAN+rVV10 had the right sign in 3, and was off by 0.45 eV (55%) on average. One reference was measured in supercritical CO₂, and one is our slope through two measured rates. No barrier of a metal precursor, or on a nitride, was checked. As a rough test of energies, one molecule's ligand exchanges in r²SCAN+rVV10 released this share of a whole cycle's measured heat, which includes the film's condensation: 72% for Al₂O₃. These checks, and any counts of repeated searches, are from calculations in our DFT code, another code. On our DFT code's structures for 81 cases, VASP's barriers and energies differed from that code's by a mean 0.016 eV in r²SCAN+rVV10 (1.4% of their mean size), by 0.009 eV or less in HSE06-D3(BJ) and RPBE (under 1%), and by 0.031 eV in rev-vdW-DF2 (3%). In the 38 quickest of 64 cases that were repeated whole, r²SCAN+rVV10's values differed by a median 0.013 eV (1%). But three of those searches ended with another path or site, and had values up to fourfold, or 1.5 eV, apart.", "In 97 random steps of this kind, searched with one potential, a second search with twice the tries found a path more than 0.1 eV lower, or one with no barrier, in 16, where barriers averaged 0.9 eV. Three slower ones hadn't ended, and neither search can find a mechanism that wasn't among its routes.", "In our DFT code, a finer k-mesh moved barriers and reaction energies by under 0.01 eV on average (under 1%), and by 0.17 eV at most.", "Energies are electronic ones, extrapolated to no smearing, with no zero-point, thermal or entropy terms and no spin–orbit coupling. They hold for this slab and coverage, and the slab's size wasn't varied for this case."], "doubts": ["Some of these results are doubtful; see the notes after them."], "reacting_bonds": {"site_and_mechanism": "at the grafted Al, with the molecule's hydrogen going straight to the Me", "bonds_to_form": ["H143–C127", "Al126–O142"], "bonds_to_break": ["O142–H143", "Al126–C127"]}, "outcome": "One saddle was found on the path.", "values": [{"quantity": "barrier", "definition": "The energy of the saddle less that of the adsorbed complex. The path itself starts 0.67 eV above the latter, and no barrier between those two was calculated.", "eV": {"r²SCAN+rVV10": 1.28, "HSE06-D3(BJ)": 1.43, "rev-vdW-DF2": 1.29, "RPBE": 1.5}, "agreement": "The slab's 3 methods with dispersion span 0.15 eV, or 12% of r²SCAN+rVV10's value.", "zero_point_term_to_add_eV": {"r²SCAN+rVV10": -0.09}}, {"quantity": "saddle's energy from the gas", "definition": "The energy of the saddle less that of the reactants apart. It's negative where the saddle lies below the gas's level.", "eV": {"r²SCAN+rVV10": 0.02, "HSE06-D3(BJ)": 0.2, "rev-vdW-DF2": 0.16, "RPBE": 0.84}, "agreement": "The slab's 3 methods with dispersion agree on the sign, and span 0.18 eV.", "zero_point_term_to_add_eV": {"r²SCAN+rVV10": 0.01}}, {"quantity": "reverse barrier", "definition": "The energy of the saddle less that of the path's end.", "eV": {"r²SCAN+rVV10": 1.82, "HSE06-D3(BJ)": 1.84, "rev-vdW-DF2": 1.78, "RPBE": 1.98}, "agreement": "The slab's 3 methods with dispersion span 0.06 eV, or 3% of r²SCAN+rVV10's value.", "zero_point_term_to_add_eV": {"r²SCAN+rVV10": -0.1}}, {"quantity": "adsorption energy", "definition": "The energy of the adsorbed complex less that of the reactants apart. It's negative where the gas binds. The value includes a change of the surface's own, in which Zr104–O120 parted. Only places near the reacting sites were searched.", "eV": {"r²SCAN+rVV10": -1.26, "HSE06-D3(BJ)": -1.24, "rev-vdW-DF2": -1.13, "RPBE": -0.66}, "agreement": "The slab's 3 methods with dispersion agree on the sign, and span 0.13 eV, or 10% of r²SCAN+rVV10's value. RPBE, without dispersion, has the same sign as r²SCAN+rVV10.", "zero_point_term_to_add_eV": {"r²SCAN+rVV10": 0.1}}, {"quantity": "reaction energy", "definition": "The energy of the products apart less that of the reactants apart. It's negative where the step releases energy. The surface after was relaxed from this path's end, and may not be in its lowest form.", "eV": {"r²SCAN+rVV10": -1.63, "HSE06-D3(BJ)": -1.47, "rev-vdW-DF2": -1.49, "RPBE": -1.23}, "agreement": "The slab's 3 methods with dispersion agree on the sign, and span 0.16 eV, or 10% of r²SCAN+rVV10's value. RPBE, without dispersion, has the same sign as r²SCAN+rVV10.", "zero_point_term_to_add_eV": {"r²SCAN+rVV10": 0.07}}, {"quantity": "reaction energy to the lowest product found", "definition": "The same equation's energy, to the lowest product of a separate search over sites and conformers, which a learned potential proposed and DFT relaxed. No path to that product was calculated. This case's series take this value. Its route or site, before it relaxed: at the grafted Al, with the molecule's proton passed on by an OH bonded to two Zr. In it O115 is bonded to H143, Zr92 and Zr105; Al126 is bonded to O118, O142, O134 and O108; O142 is bonded to H144, Al126 and Zr102; H143 is bonded to O115.", "eV": {"r²SCAN+rVV10": -1.7, "HSE06-D3(BJ)": -1.52, "rev-vdW-DF2": -1.56, "RPBE": -1.36}, "agreement": "The slab's 3 methods with dispersion agree on the sign, and span 0.18 eV, or 11% of r²SCAN+rVV10's value. RPBE, without dispersion, has the same sign as r²SCAN+rVV10."}, {"quantity": "reaction energy before anything leaves", "definition": "The energy of the path's end less that of the reactants apart.", "eV": {"r²SCAN+rVV10": -1.8, "HSE06-D3(BJ)": -1.64, "rev-vdW-DF2": -1.62, "RPBE": -1.13}, "agreement": "The slab's 3 methods with dispersion agree on the sign, and span 0.18 eV, or 10% of r²SCAN+rVV10's value. RPBE, without dispersion, has the same sign as r²SCAN+rVV10.", "zero_point_term_to_add_eV": {"r²SCAN+rVV10": 0.11}}, {"quantity": "desorption energy of what leaves", "definition": "The energy of the products apart less that of the path's end. It includes the surface's relaxation afterwards, and no barrier to it was searched for.", "eV": {"r²SCAN+rVV10": 0.17, "HSE06-D3(BJ)": 0.17, "rev-vdW-DF2": 0.13, "RPBE": -0.1}, "agreement": "The slab's 3 methods with dispersion agree on the sign, and span 0.04 eV, or 24% of r²SCAN+rVV10's value. RPBE, without dispersion, has the opposite sign to r²SCAN+rVV10.", "zero_point_term_to_add_eV": {"r²SCAN+rVV10": -0.03}}], "rate_constants": {"about": "log₁₀ of rates in s⁻¹ over one saddle at one site, by harmonic transition-state theory. Each takes its method's energies, and r²SCAN+rVV10's quantum vibrations of the atoms that the zero-point terms cover, with those under 50 cm⁻¹ raised to that. The spread is that of the methods with dispersion. It isn't the whole error, since tunnelling, other paths, anharmonic motion and the other atoms' entropy are left out. None is given where a barrier is too low for the theory, or from a molecule that the method binds by under 3kT. They haven't been checked against measurements, and aren't rates of growth or etching.", "tables": [{"of": "From the gas over the saddle. It's for a free site and an ideal gas at 1 Torr, and holds while adsorbed molecules mostly desorb again. None is given where they would mostly fill the site.", "rates": [{"celsius": 300, "log10_per_second": {"r²SCAN+rVV10": 1.2, "HSE06-D3(BJ)": -0.3, "rev-vdW-DF2": 0.0, "RPBE": -6.0}, "spread_in_decades": 1.5}, {"celsius": 400, "log10_per_second": {"r²SCAN+rVV10": 1.3, "HSE06-D3(BJ)": -0.1, "rev-vdW-DF2": 0.2, "RPBE": -4.9}, "spread_in_decades": 1.4}]}, {"of": "From the adsorbed complex over the saddle. The molecule can desorb instead, so this doesn't rank gases by how readily they react.", "rates": [{"celsius": 100, "log10_per_second": {"r²SCAN+rVV10": -3.6, "HSE06-D3(BJ)": -5.7, "rev-vdW-DF2": -3.7, "RPBE": -6.7}, "spread_in_decades": 2.1}, {"celsius": 200, "log10_per_second": {"r²SCAN+rVV10": -0.2, "HSE06-D3(BJ)": -1.9, "rev-vdW-DF2": -0.3, "RPBE": -2.6}, "spread_in_decades": 1.7}, {"celsius": 300, "log10_per_second": {"r²SCAN+rVV10": 2.0, "HSE06-D3(BJ)": 0.6, "rev-vdW-DF2": 2.0, "RPBE": 0.0}, "spread_in_decades": 1.4}, {"celsius": 400, "log10_per_second": {"r²SCAN+rVV10": 3.6, "HSE06-D3(BJ)": 2.4, "rev-vdW-DF2": 3.5, "RPBE": 1.9}, "spread_in_decades": 1.2}]}, {"of": "Backwards from the path's end over the saddle. The molecule can desorb instead, so this doesn't rank gases by how readily they react.", "rates": [{"celsius": 100, "log10_per_second": {"r²SCAN+rVV10": -12.2, "HSE06-D3(BJ)": -12.5, "rev-vdW-DF2": null, "RPBE": null}}, {"celsius": 200, "log10_per_second": {"r²SCAN+rVV10": -7.4, "HSE06-D3(BJ)": -7.6, "rev-vdW-DF2": null, "RPBE": null}}]}]}, "notes": ["HSE06-D3(BJ)'s exact exchange is on VASP's coarser grid (PRECFOCK = Fast). "], "states": {"about": "All of these are r²SCAN+rVV10's, unless a key names another method. An atom's number is its place in the cell, and a bonded neighbour is any atom within about 1.3 times the sum of the covalent radii, which at a saddle can be a mere contact. Energies count from the surface before the step, with any arriving gas far away. An imaginary wavenumber is from DFT's curvature along a direction that the optimiser's model gave, so its size is roughly a lower limit. Stiff vibrations are the harmonic ones above 1300 cm⁻¹, of the atoms around the reacting bonds alone. A slab's gap and edges are those of the whole thin slab at its k-points, surface states and underside included, so they aren't the material's own. Where a molecule has no bound empty level, its LUMO is a state of its box. The dipole is the whole cell's, and is positive where its positive end is on top. Bader's charges are from VASP's smooth valence density, in basins that critic2 found, and in tests lay up to 0.23 e from those of our DFT code (about 6% of Si's, and 10% of H's). ", "in_order": [{"state": "the surface before the step", "is": "a minimum", "lengths_Å": {"Al126–C127": 1.95}, "stiff_vibrations_per_cm": [1431, 1443, 2988, 3055, 3082], "bonded_neighbours_Å": {"Al126": "O118 1.74, O134 1.81, O108 1.81, C127 1.95", "C127": "H128 1.10, H129 1.10, H130 1.10, Al126 1.95"}, "bader_charges_e": {"Al126": 2.4, "C127": -0.69}, "gap_eV": {"r²SCAN+rVV10": 4.38, "HSE06-D3(BJ)": 5.49}, "band_edges_from_the_vacuum_eV": {"r²SCAN+rVV10": {"highest_filled": -6.43, "lowest_empty": -2.05}, "HSE06-D3(BJ)": {"highest_filled": -7.16, "lowest_empty": -1.67}}, "dipole_e_Å": 0.03}, {"state": "the arriving gas", "is": "a molecule of H₂O", "lengths_Å": {"O142–H143": 0.96}, "stiff_vibrations_per_cm": [1629, 3778, 3882], "bonded_neighbours_Å": {"O142": "H143 0.96, H144 0.96", "H143": "O142 0.96"}, "bader_charges_e": {"O142": -1.25, "H143": 0.62}, "homo_lumo_gap_eV": {"r²SCAN+rVV10": 7.19, "HSE06-D3(BJ)": 7.95}}, {"state": "the adsorbed complex", "is": "a minimum off the path, the lowest that was found with the gas whole, which may lie at another site", "energy_eV": -1.26, "lengths_Å": {"O142–H143": 1.04, "O142–Zr104": 2.26, "H143–O120": 1.5}, "stiff_vibrations_per_cm": [1435, 1445, 1611, 2488, 2976, 3045, 3077, 3764], "bonded_neighbours_Å": {"Zr104": "O109 2.06, O83 2.08, O87 2.15, O113 2.21, O106 2.23, O116 2.24, O142 2.26", "O120": "H124 0.96, Zr99 2.10", "O142": "H144 0.97, H143 1.04, Zr104 2.26", "H143": "O142 1.04"}, "bader_charges_e": {"Zr104": 2.71, "O120": -1.31, "O142": -1.32, "H143": 0.69, "sum over the atoms from the gas": 0.02}, "gap_eV": {"r²SCAN+rVV10": 4.41, "HSE06-D3(BJ)": 5.53}, "dipole_e_Å": 0.11, "other_bonds_since_the_reactants": "Zr104–O142 formed, and Zr104–O120 parted"}, {"state": "the path's start", "is": "a minimum", "energy_eV": -0.59, "lengths_Å": {"H143–C127": 2.05, "Al126–O142": 3.1, "O142–H143": 0.97, "Al126–C127": 1.97}, "other_bonds_since_the_reactants": "Zr102–O142 formed"}, {"state": "the saddle", "is": "a saddle", "energy_eV": 0.02, "lengths_Å": {"H143–C127": 1.46, "Al126–O142": 2.12, "O142–H143": 1.16, "Al126–C127": 2.13}, "angles_deg": {"O142–H143–C127": 164, "Al126–C127–H143": 59, "H143–O142–Al126": 61, "C127–Al126–O142": 75}, "imaginary_wavenumber_per_cm": 890, "stiff_vibrations_per_cm": [1366, 1453, 1462, 1769, 3001, 3062, 3115, 3531], "bonded_neighbours_Å": {"Al126": "O118 1.74, O134 1.82, O108 1.82, O142 2.12, H143 1.86, C127 2.13", "C127": "H129 1.09, H130 1.10, H128 1.10, Al126 2.13", "O142": "H144 0.98, H143 1.16, Al126 2.12, Zr102 2.38", "H143": "O142 1.16, Al126 1.86"}, "bader_charges_e": {"Al126": 2.46, "C127": -0.56, "O142": -1.4, "H143": 0.5}, "gap_eV": {"r²SCAN+rVV10": 4.41, "HSE06-D3(BJ)": 5.53}, "dipole_e_Å": 0.21, "other_bonds_since_the_reactants": "Zr102–O142 formed"}, {"state": "the path's end", "is": "a minimum", "energy_eV": -1.8, "lengths_Å": {"H143–C127": 1.09, "Al126–O142": 1.76, "O142–H143": 2.8, "Al126–C127": 3.23}, "bonded_neighbours_Å": {"Al126": "O118 1.72, O142 1.76, O134 1.77, O108 1.78", "C127": "H129 1.09, H130 1.09, H143 1.09, H128 1.09", "O142": "H144 0.96, Al126 1.76, Zr102 2.41", "H143": "C127 1.09"}, "bader_charges_e": {"Al126": 2.46, "C127": 0.03, "O142": -1.44, "H143": -0.02}, "gap_eV": {"r²SCAN+rVV10": 4.43, "HSE06-D3(BJ)": 5.53}, "dipole_e_Å": 0.34, "other_bonds_since_the_reactants": "Zr102–O142 formed"}, {"state": "the surface after the step", "is": "a minimum", "lengths_Å": {"Al126–O142": 1.75}, "stiff_vibrations_per_cm": [3852], "bonded_neighbours_Å": {"Al126": "O118 1.72, O142 1.75, O134 1.77, O108 1.77", "O142": "H144 0.96, Al126 1.75, Zr102 2.45"}, "bader_charges_e": {"Al126": 2.46, "O142": -1.45}, "gap_eV": {"r²SCAN+rVV10": 4.43, "HSE06-D3(BJ)": 5.53}, "band_edges_from_the_vacuum_eV": {"r²SCAN+rVV10": {"highest_filled": -6.17, "lowest_empty": -1.74}, "HSE06-D3(BJ)": {"highest_filled": -6.88, "lowest_empty": -1.35}}, "dipole_e_Å": 0.26, "other_bonds_since_the_reactants": "Zr102–O142 formed"}, {"state": "the leaving gas", "is": "a molecule of CH₄", "lengths_Å": {"H143–C127": 1.09}, "bonded_neighbours_Å": {"C127": "H129 1.09, H143 1.09, H130 1.09, H128 1.09", "H143": "C127 1.09"}, "bader_charges_e": {"C127": 0.01, "H143": -0.01}, "homo_lumo_gap_eV": {"r²SCAN+rVV10": 9.68, "HSE06-D3(BJ)": 10.16}}]}, "structures": {"about": "Positions in Å of the reacting groups and the atoms that hold them, with the vacuum along +z. The slab is periodic in its plane, so two bonded atoms may be printed a cell apart. The minima and saddles are r²SCAN+rVV10's.", "the path's start": "Zr102 3.94 -4.14 14.47; O108 3.53 -2.17 15.25; O118 1.26 -1.72 16.41; Al126 2.92 -1.82 16.91; C127 3.14 -2.77 18.63; H128 2.54 -2.18 19.33; H129 4.15 -2.81 19.07; H130 2.70 -3.77 18.67; O134 3.78 -0.24 16.95; O142 4.78 -4.29 16.73; H143 4.27 -4.08 17.53; H144 5.01 -5.23 16.74", "the saddle": "Zr102 3.95 -4.15 14.44; O108 3.59 -2.09 15.08; O118 1.37 -2.12 16.39; Al126 3.05 -2.07 16.82; C127 3.28 -2.55 18.87; H128 2.46 -1.86 19.09; H129 4.20 -2.16 19.33; H130 3.00 -3.46 19.43; O134 3.73 -0.38 16.91; O142 3.74 -4.07 16.82; H143 3.61 -3.52 17.83; H144 3.10 -4.80 16.75", "the path's end": "Zr102 3.94 -4.18 14.46; O108 3.56 -2.06 14.89; O118 1.39 -2.12 16.35; Al126 3.10 -2.14 16.61; C127 2.31 -2.76 19.68; H128 1.71 -2.32 18.88; H129 2.18 -2.17 20.59; H130 1.97 -3.78 19.85; O134 3.78 -0.56 16.97; O142 3.89 -3.70 16.83; H143 3.37 -2.77 19.42; H144 3.56 -4.42 17.37"}, "notes_on_the_results": {"doubts": ["The path's start lies 0.67 eV above the adsorbed complex. No path up to it was converged, so a higher saddle may lie there. Or a much easier way may start from that complex.", "In the adsorbed complex, from which the barrier counts, the gas is bonded to Zr104 and not to the reacting site. By the saddle that hold has given way to Zr102–O142, and the value includes that change."]}, "run_times": ["search for the lowest product with the learned potential PET-MAD and D3(BJ), 2 runs (144 to 146 atoms): 718 to 1,100 s each on 16 vCPUs (AMD EPYC).", "first guesses at the step's saddles with the learned potential PET-MAD and D3(BJ), 2 runs (144 to 146 atoms): 555 to 882 s each on 16 vCPUs (AMD EPYC).", "relaxations with a learned potential, and not DFT, 3 runs (139 to 144 atoms): 49 to 61 s each on one shared H100.", "checks of the proposed structures with the learned potential PET-MAD and D3(BJ), 3 runs (144 to 146 atoms): 57 to 271 s each on 8 vCPUs (AMD EPYC, Intel Xeon).", "r²SCAN+rVV10 relaxation in VASP, with the learned potential PET-MAD choosing the steps (126 atoms): 904 s on 16 vCPUs (Intel Xeon).", "r²SCAN+rVV10 single point in VASP, after a rough start in RPBE, 18 runs (126 to 144 atoms): 257 to 694 s each on 32 vCPUs (AMD EPYC, Intel Xeon).", "r²SCAN+rVV10 relaxation of a molecule in VASP, with the learned potential PET-MAD choosing the steps, 4 runs (3 to 20 atoms): 88 to 2,907 s each on 8 vCPUs (AMD EPYC, Intel Xeon).", "r²SCAN+rVV10 single point of a molecule in VASP, after a rough start in RPBE, 4 runs (3 to 20 atoms): 86 to 180 s each on 8 vCPUs (AMD EPYC, Intel Xeon).", "r²SCAN+rVV10 relaxation in VASP, with the learned potential PET-MAD choosing the steps, 14 runs (139 to 144 atoms): 506 to 1,628 s each on 32 vCPUs (AMD EPYC, Intel Xeon).", "search for the step's paths with the learned potential PET-MAD and D3(BJ) (144 atoms): 6,491 s on 16 vCPUs (AMD EPYC).", "searches for saddles and their ends with a learned potential, and not DFT, 3 runs (144 atoms): 36 to 900 s each on one shared H100.", "turning groups about their bonds, with no energies: 3 s on 4 vCPUs (AMD EPYC).", "r²SCAN+rVV10 search for saddles and their ends in VASP, with the learned potential PET-MAD choosing the steps (144 atoms): 10,510 s on 32 vCPUs (Intel Xeon).", "rev-vdW-DF2 single point in VASP, after a rough start in RPBE, 6 runs (139 to 144 atoms): 318 to 478 s each on 16 vCPUs (AMD EPYC, Intel Xeon).", "RPBE single point in VASP, after a rough start in RPBE, 6 runs (139 to 144 atoms): 334 to 427 s each on 16 vCPUs (AMD EPYC, Intel Xeon).", "HSE06-D3(BJ) single point in VASP, after a rough start in RPBE, 6 runs (139 to 144 atoms): 988 to 1,461 s each on 32 vCPUs (AMD EPYC, Intel Xeon).", "rev-vdW-DF2 single point of a molecule in VASP, after a rough start in RPBE, 2 runs (3 to 5 atoms): 31 to 40 s each on 8 vCPUs (AMD EPYC).", "RPBE single point of a molecule in VASP, after a rough start in RPBE, 2 runs (3 to 5 atoms): 17 to 24 s each on 8 vCPUs (AMD EPYC, Intel Xeon).", "HSE06-D3(BJ) single point of a molecule in VASP, after a rough start in RPBE, 2 runs (3 to 5 atoms): 25 to 34 s each on 8 vCPUs (AMD EPYC).", "r²SCAN+rVV10 force constants by finite differences in VASP, 5 runs (139 to 144 atoms): 5,383 to 8,355 s each on 32 vCPUs (AMD EPYC, Intel Xeon).", "r²SCAN+rVV10 force constants by finite differences in VASP, 2 runs (3 to 5 atoms): 363 to 1,326 s each on 8 vCPUs (AMD EPYC, Intel Xeon)."]}